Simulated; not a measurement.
{"formula": "MgVO3", "space_group": "Cmcm", "property": "lattice thermal conductivity", "of": {"temperature_K": 300}, "method": {"name": "the phonons' Boltzmann equation with three-phonon, four-phonon and isotope scattering but none by spins, and wave-like tunnelling between branches, on forces from r²SCAN+U", "program": "The DFT code, phono3py 4.13 and FourPhonon 1.3, with our own scripts for the force constants", "known_error": "In our test of r²SCAN near 300 K on 44 crystals that are bonded in three dimensions, it lay typically 13% above single crystals' measured values and 50% above polycrystals', and one in ten was off by a factor of 2. None of those was a metal or a magnet, or held hydrogen."}, "notes": ["The crystal is taken as perfectly ordered, and any mixing of its elements on one kind of site, as in a solid solution, would usually lower the conductivity, and greatly if their masses differ widely.", "The conductivity is a mean over directions, for the perfect lattice as it is at 0 K, whether or not that survives to this temperature.", "The force constants were fitted to the forces in 64 randomly displaced supercells, with Born charges found by perturbation theory with PBEsol+U, on the crystal as relaxed in that.", "The strongest bonds set the cubic forces' share, which says little of a loosely held atom.", "The carriers' medians are weighted by the heat that each mode carries, and that of the free path needn't be the product of the other two. These medians follow whichever modes still carry the heat, so more scattering can raise them.", "Branches are counted from the lowest at each wavevector.", "The phonons' mesh has 810 wavevectors, and a listed mode's share of the heat is that of all its equivalent wavevectors together. The modes nearest Γ also stand for the longer waves that the mesh misses, so their shares, and those of the lowest frequencies, depend on the mesh. The four-phonon rates are sampled at random, so the lifetime and share of a mode that is scattered mostly that way can be far off.", "Tunnelling between branches is in the conductivity, and is left out of the shares of the heat and of the medians. Tunnelling isn't calculated again for any figure in grains, with one isotope or without four-phonon scattering.", "The grains' walls are taken to scatter every phonon.", "The heat capacity and the diffusivity too are the vibrations' alone.", "Wavevectors q are in the reciprocal axes of the conventional cell.", "The remaining notes are on the crystal's structure and ground state.", "r²SCAN+U can choose the wrong magnetic order, or give one to a crystal that really has none.", "A U can give moments to a compound with one d electron that really has none, as it does the metal SrVO₃, and VO₂, whose ions really pair."], "caution": "The crystal's structure or ground state is in some doubt; see the notes after the results.", "structure": {"cell": {"a": 5.258, "b": 10.104, "c": 5.229}, "sites": [["Mg", "4c", 0, 0.0743, 0.25], ["V", "4c", 0, 0.4294, 0.25], ["O", "4c", 0, 0.2663, 0.25], ["O", "8e", 0.2623, 0, 0]], "relaxed_in": "r²SCAN+U (U = 1 eV on V)", "starting_structure": "a measured one from the Crystallography Open Database"}, "values": {"conductivity_W_per_m_K": 12, "conductivity_by_axis_W_per_m_K": {"a": 14, "b": 9.8, "c": 14}, "isotopically_pure_conductivity_W_per_m_K": 13, "conductivity_in_100_nm_grains_W_per_m_K": 7.5, "lattice_thermal_diffusivity_mm2_per_s": 5.8, "isochoric_heat_capacity_MJ_per_m3_K": 2.14, "heat_carriers": {"median_free_path_nm": 67, "median_speed_km_per_s": 3.9, "median_lifetime_ps": 14, "percent_of_heat_capacity_that_carries_half_the_heat": 0.89}, "frequency_below_which_heat_is_carried_cm-1": {"50%": 72, "90%": 350}, "percent_of_heat_by_frequency_cm-1": {"0 to 100": 67, "100 to 200": 13, "200 to 300": 8, "300 to 400": 4, "400 to 500": 3, "500 to 600": 4, "over 600": 1}, "percent_of_heat_by_branch": {"1": 20, "2": 35, "3": 16, "4": 5, "5": 3, "6": 1, "7 to 30": 19}, "modes_that_carry_the_most_heat": [{"branch": 2, "at": "q = (1/9, 1/5, 1/9)", "equivalent_wavevectors": 8, "frequency_cm-1": 60, "speed_km_per_s": 5.3, "lifetime_ps": 55, "percent_of_heat": 5.2}, {"branch": 2, "at": "q = (1/9, 0, 1/9)", "equivalent_wavevectors": 4, "frequency_cm-1": 57, "speed_km_per_s": 5.4, "lifetime_ps": 60, "percent_of_heat": 3.5}, {"branch": 3, "at": "q = (1/9, 0, 0)", "equivalent_wavevectors": 2, "frequency_cm-1": 61, "speed_km_per_s": 8.3, "lifetime_ps": 44, "percent_of_heat": 3.5}, {"branch": 3, "at": "q = (0, 0, 1/9)", "equivalent_wavevectors": 2, "frequency_cm-1": 63, "speed_km_per_s": 8.3, "lifetime_ps": 36, "percent_of_heat": 2.9}, {"branch": 2, "at": "q = (0, 1/5, 1/9)", "equivalent_wavevectors": 4, "frequency_cm-1": 44, "speed_km_per_s": 4.7, "lifetime_ps": 52, "percent_of_heat": 2.2}, {"branch": 3, "at": "q = (1/9, 1/5, 0)", "equivalent_wavevectors": 4, "frequency_cm-1": 72, "speed_km_per_s": 7.4, "lifetime_ps": 19, "percent_of_heat": 1.9}, {"branch": 2, "at": "q = (1/9, 1/5, 0)", "equivalent_wavevectors": 4, "frequency_cm-1": 44, "speed_km_per_s": 4.7, "lifetime_ps": 47, "percent_of_heat": 1.9}, {"branch": 2, "at": "q = (1/9, 2/5, 1/9)", "equivalent_wavevectors": 8, "frequency_cm-1": 66, "speed_km_per_s": 4.9, "lifetime_ps": 27, "percent_of_heat": 1.9}], "heat_capacity_weighted_anharmonic_linewidth_percent_of_frequency": 1.7, "cubic_forces_at_classical_thermal_displacements_percent_of_harmonic": 15, "four_phonon_percent_of_heat_carrying_phonons_scattering": 24, "tunnelling_percent_of_conductivity": 3}, "ground_state": {"method": "r²SCAN+U", "program": "dft", "energy_above_hull_meV_per_atom": 0, "magnetic_order": "antiferromagnetic", "kind_of_order_is_decided_in_this_method": false}, "notes_on_the_results": {"notes": ["The forces are those of the antiferromagnetic state that was calculated, at 0 K. Its spins or orbitals then have less symmetry than the crystal, so the fit averages the force constants over their domains, and misses the harmonic forces by 0.7%. Heat that the spins carry is left out, and so is their scattering of phonons. That scattering would lower the lattice's part, above all where the spins are disordered. In our test at 300 K, MnF₂, MnO and MnTe, and NiO and Fe₂O₃ with a U, came out at 0.7 to 1.4 times their measured conductivities, but Cr₂O₃ at 3.4 times.", "The conductivity would be 39% higher without four-phonon scattering, and 1% lower in the relaxation-time approximation.", "Our own correction for the longest sound waves, which phono3py's mesh samples poorly, gives 13% of the conductivity.", "A separate calculation of its harmonic spectrum, by frozen waves, found no imaginary mode at its own wavevectors.", "The remaining notes are on the crystal's structure and ground state.", "The crystal's relaxation began in space group Cmc2_1 with 10 atoms in the primitive cell, and ended within 0.03 Å of the higher symmetry of space group Cmcm.", "The magnetic order is undecided, since the lowest states are too close to rank with confidence.", "The gap depends on the order: in r²SCAN+U and on the same k-points, another state, with a net moment of 1.0 μB per formula unit, has a gap that is 0.14 eV narrower."]}, "run_times": {"this_property": ["Drawing of randomly displaced supercells: 2 s on 4 vCPUs (AMD EPYC).", "r²SCAN+U single point, 68 runs (spin-polarised): from 24 s (60 atoms, 4 k-points) to 3.7 min (100 atoms, 4 k-points) on 16 vCPUs, summing to 87 min.", "PBEsol+U single point, 4 runs (20 atoms, spin-polarised): from 5 s (18 k-points, light settings) to 29 s (36 k-points) on 4 vCPUs, summing to 70 s.", "PBEsol+U single point (20 atoms, 150 k-points, spin-polarised): 17 s on 16 vCPUs (AMD EPYC).", "PBEsol+U search for the lowest filling of the orbitals, 2 runs (20 atoms, 8 k-points, spin-polarised, light settings): 6 to 7 s each on 4 vCPUs (AMD EPYC).", "PBEsol+U relaxation (20 atoms, 36 k-points, spin-polarised, 5 steps): 22 s on 16 vCPUs (AMD EPYC).", "PBEsol+U single point with band energies, 2 runs (20 atoms, 150 k-points, spin-polarised): 22 s (bands at 34 k-points) and 38 s (bands at 91 k-points) on 16 vCPUs.", "PBEsol+U DFPT permittivity and Born charges with their ground state (20 atoms, 60 k-points, 144-point k-mesh for the field's response in a reduced basis, spin-polarised): 2.2 min on 16 vCPUs (AMD EPYC).", "phono3py and FourPhonon, phonon Boltzmann transport with three-phonon scattering and randomly sampled four-phonon processes, after a fit of force constants to given forces (10 atoms, 810 three-phonon q-points): 2.9 min on 16 vCPUs (AMD EPYC).", "Together these used 25 vCPU-hours."]}}